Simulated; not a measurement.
{"material": "amorphous Ge₄₉Se₅₁", "family": "infrared chalcogenide glasses", "design": {"base": "Se", "second": "Ge", "second_percent": 49, "third": null, "third_percent": 0, "fourth": null, "fourth_percent": 0}, "nominal_atomic_percent": {"Ge": 49.0, "Se": 51.0}, "method": "One cell of this glass, which learned potentials quenched from the melt and DFT then relaxed. One cell's values scatter about the glass's. The melts were cooled under a load, which was chosen to bring six trial glasses near their measured densities. So fast a quench leaves more disorder than a real glass has, and the composition may really crystallise or unmix. VASP then calculated the cells in r²SCAN+rVV10 at one k-point, without spin. A learned potential proposes how the ions follow a strain or a field, and directions in which it slides are pinned. That can leave one cell's modulus a fifth too high. The moduli are Voigt's averages, an upper bound. Neighbours are counted within 0.4 Å of the sum of their covalent radii but not across four-membered rings, and their means are over the atoms. The mean bond length averages each kind of bond's median. The formation energy is from the elements' crystals and molecules, with no correction. The electrons' responses are plain r²SCAN's. The spectrum is of independent electrons on a finer mesh, with the empty bands raised by HSE06's shift. Tauc's line is fitted where α is 100,000 to 400,000 per cm. The index is at 1550 nm, from that spectrum alone. The index leaves out the defects' absorption, below the Tauc gap or under 0.25 eV in r²SCAN. A nearly gapless cell's index can be a fifth from the others'.", "check_against_measurements": {"summary": "Against measurements on chalcogenide films and glasses, this method's mean error, and its root-mean-square error in a change, were: density 3% low and 4% (32 cases, and 1 with no value); Young's modulus 14% low and 20% (32 cases); index 7% high and 11% (18 cases); dielectric constant κ 4% high and 24% (8 cases, and 2 with no value); Tauc gap 22% low and 29% (27 cases). Over amorphous materials of all sorts, they were 1% high and 2% for 50 bond lengths, and 1% high and 13% for 53 coordination numbers. Between like materials the Tauc gap did no better than predicting no change. There were too few cases to judge dielectric constant κ. No formation energy or thermal conductivity was compared.", "properties": {"density": {"bar": "met", "least_change_taken_as_resolved": "10%"}, "Young's modulus": {"bar": "missed, with an error in a change of 20%, against a bar of 13% and 44% for predicting no change", "least_change_taken_as_resolved": "22%"}, "refractive index": {"bar": "missed, with an error in a change of 11%, against a bar of 3.5% and 22% for predicting no change", "least_change_taken_as_resolved": "13%"}, "mean bond length": {"bar": "missed, with an error in a change of 2.7% among films, against a bar of 2% and 22% for predicting no change", "least_change_taken_as_resolved": "4%"}, "mean coordination number": {"bar": "missed, with an error in a change of 13% (15% among films), against a bar of 10% and 69% for predicting no change", "least_change_taken_as_resolved": "17%"}}, "failed": {"Tauc gap, between like materials": "an error in a change of 29%, against a bar of 9% and 24% for predicting no change"}}, "atoms_in_the_cell": {"Ge": 49, "Se": 51}, "density_g_per_cm3": 4.756, "youngs_modulus_gpa": 25.899, "mean_coordination": 2.96, "mean_bond_length_angstrom": 2.504, "formation_energy_ev_per_atom": -0.129, "refractive_index": 3.528, "tauc_gap_ev": 0.792, "bulk_modulus_gpa": 19.814, "shear_modulus_gpa": 10.1, "hse06_gap_between_levels_at_gamma_ev": 0.546, "failures": ["It gave no response to a field. Its gap in r²SCAN is under 0.25 eV, which is too narrow for a finite field."], "structure_from_the_learned_potential": {"cubic_cell_side_angstrom": 13.849, "positions_angstrom": {"Ge": [[12.45, 2.934, 5.676], [9.971, 10.763, 10.551], [11.509, 8.238, 13.246], [12.335, 11.008, 7.866], [0.618, 11.175, 4.989], [6.803, 12.677, 11.176], [3.935, 1.835, 7.035], [9.354, 7.447, 9.113], [11.603, 8.403, 5.49], [11.199, 3.542, 9.669], [6.496, 9.174, 3.514], [13.633, 12.802, 10.799], [10.457, 2.336, 13.608], [12.589, 13.678, 4.344], [5.108, 11.548, 7.091], [11.779, 12.199, 0.117], [6.16, 13.096, 2.64], [8.685, 10.468, 0.12], [13.024, 4.085, 11.504], [1.052, 5.564, 6.957], [3.073, 1.074, 11.496], [2.174, 3.47, 8.028], [8.284, 5.792, 7.577], [2.395, 3.348, 4.444], [1.112, 6.951, 13.062], [5.87, 0.094, 13.397], [4.043, 9.354, 3.989], [5.366, 7.913, 6.962], [5.403, 3.716, 10.804], [9.29, 13.787, 5.358], [0.71, 0.566, 0.27], [0.878, 10.501, 0.038], [5.521, 2.778, 3.337], [9.984, 3.741, 5.619], [4.237, 6.348, 0.535], [1.55, 8.155, 7.186], [4.818, 0.083, 9.989], [5.83, 10.205, 0.277], [7.445, 7.154, 2.176], [10.876, 5.846, 0.486], [2.963, 0.199, 3.481], [1.305, 2.809, 11.004], [6.891, 7.948, 13.7], [10.269, 1.644, 2.465], [6.725, 9.181, 10.153], [3.796, 8.749, 0.446], [11.502, 7.476, 7.798], [9.964, 7.542, 3.609], [8.271, 4.19, 11.58]], "Se": [[12.597, 5.332, 7.765], [4.496, 9.487, 8.502], [12.601, 2.143, 3.282], [13.663, 6.399, 11.194], [5.302, 0.436, 4.563], [5.858, 2.042, 9.022], [5.396, 5.798, 2.523], [0.464, 2.006, 8.904], [2.358, 9.111, 2.357], [0.843, 5.095, 4.535], [11.284, 5.657, 2.842], [4.639, 2.286, 12.921], [2.878, 4.496, 10.152], [0.196, 8.577, 5.1], [10.421, 13.101, 3.129], [3.456, 12.987, 8.291], [4.492, 3.925, 5.422], [2.243, 5.091, 0.174], [10.136, 5.661, 10.694], [4.306, 12.807, 1.185], [2.549, 8.629, 12.219], [3.088, 2.55, 2.312], [5.356, 10.748, 11.756], [12.652, 0.583, 12.438], [0.541, 11.952, 7.306], [8.851, 4.37, 0.2], [8.719, 5.803, 5.165], [10.901, 10.655, 6.011], [3.31, 11.276, 5.18], [11.415, 0.733, 6.458], [10.809, 9.766, 1.275], [3.607, 7.42, 5.413], [9.324, 12.32, 12.413], [8.805, 3.458, 7.734], [8.7, 8.543, 12.297], [0.021, 12.427, 1.647], [13.624, 8.069, 0.852], [1.663, 1.358, 5.499], [8.614, 2.215, 4.32], [11.303, 12.566, 9.351], [7.571, 11.342, 3.381], [12.9, 10.762, 12.163], [12.479, 3.961, 0.022], [9.644, 2.15, 11.202], [5.697, 6.255, 12.503], [2.232, 13.017, 12.635], [5.905, 5.863, 8.023], [7.853, 11.161, 9.164], [12.993, 8.965, 8.955], [7.408, 0.778, 1.304], [7.213, 8.882, 5.845]]}}, "structure_relaxed_by_dft": {"cubic_cell_side_angstrom": 13.836, "positions_angstrom": {"Ge": [[12.639, 2.809, 5.706], [10.068, 10.78, 10.495], [11.542, 8.254, 13.197], [12.317, 11.021, 7.743], [0.684, 11.054, 4.84], [6.866, 12.77, 11.086], [3.797, 1.835, 7.145], [9.255, 7.445, 9.138], [11.493, 8.352, 5.545], [10.531, 3.219, 9.632], [6.489, 9.125, 3.605], [0.065, 12.667, 10.679], [10.553, 2.573, 13.562], [12.641, 13.6, 4.186], [5.062, 11.431, 7.224], [11.824, 12.053, 0.126], [6.148, 13.06, 2.634], [8.736, 10.698, 0.104], [12.766, 4.194, 11.528], [0.982, 5.561, 7.16], [2.997, 1.14, 11.399], [2.181, 3.508, 8.242], [8.264, 5.808, 7.51], [2.28, 3.216, 4.552], [1.145, 6.956, 13.084], [5.768, 0.104, 13.289], [4.043, 9.253, 4.055], [5.337, 7.829, 7.02], [5.314, 3.678, 10.692], [9.224, 0.166, 5.084], [0.92, 0.53, 0.188], [1.014, 10.485, 0.081], [5.432, 2.632, 3.354], [10.172, 3.917, 5.447], [4.328, 6.367, 0.56], [1.388, 8.19, 7.266], [4.791, 0.081, 9.985], [5.852, 10.356, 0.266], [7.481, 7.214, 2.173], [10.971, 5.938, 0.61], [2.864, 0.066, 3.482], [0.779, 2.439, 11.258], [6.932, 8.09, 13.693], [10.547, 1.751, 2.26], [6.785, 9.225, 10.165], [3.879, 8.767, 0.518], [11.452, 7.381, 7.857], [9.864, 7.546, 3.669], [7.96, 4.314, 11.738]], "Se": [[12.502, 5.224, 7.946], [4.464, 9.347, 8.619], [12.782, 2.145, 3.212], [13.718, 6.425, 11.176], [5.296, 0.337, 4.592], [5.74, 2.063, 8.824], [5.519, 5.723, 2.507], [0.389, 1.993, 8.911], [2.372, 8.897, 2.436], [0.831, 5.058, 4.69], [11.394, 5.796, 2.984], [4.589, 2.315, 12.911], [3.025, 4.542, 10.252], [0.096, 8.493, 5.114], [10.417, 13.212, 2.888], [3.37, 12.823, 8.428], [4.44, 3.764, 5.478], [2.307, 5.14, 0.265], [9.922, 5.564, 10.62], [4.246, 12.807, 1.192], [2.625, 8.656, 12.287], [2.968, 2.462, 2.386], [5.372, 10.805, 11.69], [12.946, 0.705, 12.125], [0.514, 11.961, 7.135], [8.946, 4.461, 0.357], [8.558, 5.799, 5.076], [10.805, 10.63, 5.966], [3.318, 11.181, 5.244], [11.344, 0.707, 6.313], [10.906, 9.877, 1.256], [3.616, 7.33, 5.451], [9.605, 12.41, 12.35], [8.82, 3.449, 7.558], [8.755, 8.699, 12.296], [0.159, 12.531, 1.69], [13.626, 8.12, 0.861], [1.472, 1.198, 5.538], [8.846, 2.454, 3.935], [11.411, 12.557, 9.306], [7.586, 11.277, 3.344], [13.064, 10.746, 12.132], [12.636, 4.15, 0.204], [8.777, 2.076, 11.115], [5.864, 6.335, 12.492], [2.34, 12.895, 12.48], [5.913, 5.77, 8.048], [7.928, 11.171, 9.117], [13.003, 8.957, 8.871], [7.41, 0.672, 1.213], [7.17, 8.911, 5.96]]}}, "run_times": ["melt and quench on a learned NEP in LAMMPS, and an anneal on PET-MAD-S 1.6, 6 runs (100 atoms): 728 to 749 s each on 4 vCPUs (Intel Xeon).", "r²SCAN+rVV10 relaxation in VASP, 6 runs (100 atoms): 637 to 1,868 s each on 16 vCPUs (AMD EPYC, Intel Xeon).", "r²SCAN response to a field in VASP, 3 runs (100 atoms): 1,366 to 2,094 s each on 16 vCPUs (AMD EPYC, Intel Xeon).", "r²SCAN+rVV10 force constants in VASP, 3 runs (100 atoms): 502 to 652 s each on 16 vCPUs (AMD EPYC).", "r²SCAN+rVV10 elastic constants in VASP, 6 runs (100 atoms): 637 to 1,465 s each on 16 vCPUs (AMD EPYC, Intel Xeon).", "HSE06 levels in VASP, 4 runs (100 atoms): 91 to 178 s each on 16 vCPUs (AMD EPYC, Intel Xeon).", "r²SCAN optical spectrum in VASP, 4 runs (100 atoms): 402 to 771 s each on 16 vCPUs (AMD EPYC, Intel Xeon).", "r²SCAN response to a field in VASP, with no result: 102 s on 16 vCPUs (Intel Xeon)."]}